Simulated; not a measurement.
{"step": "Al(CH3CH(CH3)O)I* → AlI* + CH3CH(CH3)O*", "face": "γ-TiAl(110)", "about": "Part of a network of reactions for the thermal atomic layer deposition of TiAl on itself. The slab was cut from the crystal at rev-vdW-DF2's lattice (a = 2.808, c = 4.064 Å), and is 8.4 Å thick, with its lowest 57% of atoms held and Al outermost. Its indices are those of the usual four-atom cell, whose a is √2 times that one. In rev-vdW-DF2 it had the lowest surface energy, by only 1 to 3%, of 8 endings of 5 low-index faces that aren't polar, each in its smallest cell, at chemical potentials midway between those of the film's equilibria with its two neighbouring solids. In rev-vdW-DF2's tests of this slab with Cl, CO and an adatom, a finer k-mesh than the energies' moved an energy of adsorption by up to 0.02 eV (1.3%), a wider cell (where the site was the same) by 0.02 eV (1.4%), and more held layers by 0.09 eV (6.0%), where the percentages are of those energies' mean size. The film is taken to be this form of the crystal, though it may grow in another, or be amorphous. The clean slab has no moment in rev-vdW-DF2, but r²SCAN+rVV10 has a magnetic state that is 5 meV an atom lower, which isn't used.", "method": "Plane-wave PAW DFT in our DFT code. rev-vdW-DF2 made the structures and vibrations, from starts that learned potentials proposed, and r²SCAN+rVV10, optB88-vdW and RPBE are single points on those structures. optB88-vdW is close kin to rev-vdW-DF2, so their agreement shows little, and RPBE has no dispersion, so it binds large fragments too weakly. A star marks what is adsorbed. Each fragment is alone in its cell on a clean face, where a film that grows is crowded and rough. Energies are electronic, with no zero-point energy unless they say so. The slab is Al48Ti36, with its lowest 48 atoms held, in a cell of 1.37 nm² by 27.5 Å, with a dipole correction. Its k-mesh is 2×2 shifted for structures and 3×3 for energies, which are extrapolated from a Gaussian smearing of 0.2 eV. Each energy had a search for lower electronic states. rev-vdW-DF2's also tested for a magnet, and the other methods have spin only where it found one. Wavenumbers are with the slab held still, so by the reduced mass the stretch of a bond to one of its atoms is too low, by up to about half where that atom is much the lighter. Reactants and products are each at their lowest found, and apart, from runs that aren't among those timed here. Atoms count as bonded within 1.22 times the sum of their covalent radii plus 0.1 Å, and hollows of different stacking aren't told apart.", "search": "The learned potential PET-MAD began 18 scans and 40 guesses with the bonds half made, and refined the lowest, which it also tried at 24 other places. Another learned potential climbed from 32 copies of the lowest tops. DFT tried 4 of the lowest paths, and a lower one may exist. Moves between sites and conformers are taken to be faster than the step. One calculator jumped between all these structures, which is the likely cause of any warning on its trajectory's energy.", "known_errors": ["Against 15 barriers of small molecules on Ru, Rh, Ir and NiAl, derived from measurements (three are those of functionals that match molecular beams, one of them RPBE), the mean absolute error was 0.41 eV (46% of the mean size) in rev-vdW-DF2, 0.50 (55%) in r²SCAN+rVV10, 0.35 (39%) in optB88-vdW and 0.16 (18%) in RPBE. On average rev-vdW-DF2 put the 7 from the gas 0.56 eV (77%) too low, the 5 splittings on the surface 0.29 eV (31%) too low and the 3 recombinations 0.28 eV (22%) too high. In rev-vdW-DF2, 29 differences between them of over 0.2 eV (0.87 on average) were 58% off, and 86% had the right sign. So rev-vdW-DF2 missed our pass mark (0.2 eV and 25%, with differences under 50% off and 85% right in sign). RPBE met it. Trends between faces are barely tested. No measured case had a halogen, a precursor or a large ligand, or was on Mo or a silicide.", "In all 26 whole reactions that were checked against tabulated enthalpies (of metal halides, carbonyls and RuO₄), all four methods put the way from the gaseous precursor to the film too far uphill, by a mean 1.6 to 1.9 eV a molecule (47% to 57% of the mean size). Their spread doesn't show this error, and how it's shared among the steps is unknown.", "A random 162 steps were searched again on PET-MAD alone, about three times as hard and from another seed. In rev-vdW-DF2 its top was over 0.1 eV lower (about 14% of a typical barrier) in 24, and that much higher in 11. Only 10 of the lower ones were converged saddles that lead to the products, and those were at most 0.5 eV lower.", "As a test of the program alone, VASP made r²SCAN+rVV10 single points on the same structures for 1099 steps of smaller fragments without spin. Its barriers differed from our DFT code's by a mean 0.004 eV (0.6% of their mean size), and by at most 0.03."], "outcome": "The top is a saddle that was converged on DFT's forces, with a negative curvature along its mode. DFT relaxations from its two sides gave the structures before and after it. Those could stop at 0.05 eV/Å, so either may be a shelf and no true minimum.", "top_above_the_reactants_eV": {"rev-vdW-DF2": 0.64, "r²SCAN+rVV10": 0.76, "optB88-vdW": 0.65, "RPBE": 0.78, "range": "0.14 eV, 20% of their mean size (0.12 eV without RPBE)"}, "reaction_energy_eV": {"rev-vdW-DF2": 0.36, "r²SCAN+rVV10": 0.39, "optB88-vdW": 0.38, "RPBE": 0.34, "range": "0.05 eV, 14% of their mean size (0.03 eV without RPBE)", "signs": "agree"}, "rates": {"about": "By transition-state theory, at kT/h over the highest in free energy of the top and the two sides, with no tunnelling, diffusion or count of equivalent paths. Where two fragments meet, a constant is per site, and is to be multiplied by both coverages. The adsorbate's atoms vibrate harmonically on a rigid slab, with imaginary modes and those under 50 cm⁻¹ raised to that, which understates the entropy of what is loosely bound.", "°C": [200, 300, 400], "forward": {"rev-vdW-DF2_zero_point_change_to_the_top_eV": -0.02, "rev-vdW-DF2_prefactor_over_the_top_at_300_°C_per_s": "2.4e+12", "log10_rate_constant_per_s": {"rev-vdW-DF2": [5.8, 7.0, 7.8], "r²SCAN+rVV10": [4.5, 5.9, 6.9], "optB88-vdW": [5.7, 6.9, 7.7], "RPBE": [4.3, 5.7, 6.8], "range": [1.5, 1.3, 1.0], "range_without_RPBE": [1.3, 1.1, 0.9]}}, "backward": {"rev-vdW-DF2_zero_point_change_to_the_top_eV": -0.01, "rev-vdW-DF2_prefactor_over_the_top_at_300_°C_per_s": "1.3e+12", "log10_rate_constant_per_s": {"rev-vdW-DF2": [9.2, 9.7, 10.1], "r²SCAN+rVV10": [8.2, 8.9, 9.4], "optB88-vdW": [9.3, 9.8, 10.2], "RPBE": [7.5, 8.3, 8.9], "range": [1.8, 1.5, 1.3], "range_without_RPBE": [1.1, 0.9, 0.8]}}}, "in_rev-vdW-DF2": {"apart": {"Al(CH3CH(CH3)O)I*": "Al to 4 Al and 1 Ti; O to 1 Al", "AlI*": "Al to 4 Al and 1 Ti", "CH3CH(CH3)O*": "O to 2 Al"}, "along_the_path": {"before": {"eV_against_the_top_on_the_structures_mesh": -0.28, "parting_Al1–O12_Å": 1.94, "bonded": "Al to 4 Al and 1 Ti; O to 2 Al"}, "top": {"eV_against_the_top_on_the_structures_mesh": 0.0, "parting_Al1–O12_Å": 2.94, "bonded": "Al to 2 Al and 2 Ti; O to 2 Al"}, "after": {"eV_against_the_top_on_the_structures_mesh": -0.32, "parting_Al1–O12_Å": 3.98, "bonded": "Al to 4 Al and 2 Ti; O to 2 Al"}}, "at_the_top": {"bonds_to_the_slab_Å": {"Al1–Al(s)": [2.54, 2.65], "Al1–Ti(s)": [2.74, 2.78], "O12–Al(s)": [1.92, 1.94]}, "own_bonds_Å": {"C2–C6": 1.52, "C6–C8": 1.52, "C6–O12": 1.47, "Al1–I13": 2.53}, "bader_charge_e": -1.65, "bader_charges_e": {"Al1": 0.05, "C2": 0.01, "C6": 0.42, "C8": 0.02, "O12": -1.45, "I13": -0.71}, "work_function_eV": {"clean": 4.29, "with_it": 4.22}, "d_band_centre_of_the_bonded_atoms_when_clean_eV": 1.13, "largest_move_of_a_slab_atom_Å": 0.34, "wavenumbers_cm-1": "62i 22 29 66 70 87 93 153 193 219 229 265 269 376 388 491 511 774 886 903 920 1074 1134 1153 1293 1320 1352 1366 1426 1430 1440 1450 2853 2927 2931 2994 2998 3014 3020", "structure_Å": "Al1 0.00 0.00 1.13; C2 3.68 0.24 3.19; H3 2.73 -0.11 3.62; H4 4.06 -0.52 2.49; H5 4.42 0.35 4.00; C6 3.50 1.57 2.49; H7 4.46 1.90 2.05; C8 2.95 2.67 3.39; H9 2.85 3.62 2.84; H10 3.64 2.83 4.23; H11 1.97 2.38 3.79; O12 2.57 1.41 1.35; I13 -0.41 0.03 3.63; Ti(s) 0.05 1.34 -1.31; Ti(s) 0.14 -1.39 -1.22; Al(s) -2.26 -0.05 -0.05; Al(s) 2.44 -0.06 0.10; Al(s) 2.15 2.77 0.07"}}, "run_times": ["a search for a fragment's poses with the learned potential PET-MAD (97 atoms): 660 s on 16 vCPUs (AMD EPYC).", "a search for a step's saddles with the learned potential PET-MAD (97 atoms): 1,054 s on 16 vCPUs (AMD EPYC).", "rev-vdW-DF2 search for a saddle and its ends in our DFT code, with the learned potential PET-MAD choosing the steps, 2 runs (97 atoms): 668 to 1,061 s each on 16 vCPUs (AMD EPYC).", "rev-vdW-DF2 relaxation of a slab in our DFT code (84 atoms): 24 s on 16 vCPUs (AMD EPYC).", "rev-vdW-DF2 single point on a slab in our DFT code, with a search for lower electronic states, 3 runs (84 to 97 atoms): 22 to 866 s each on 16 vCPUs (AMD EPYC, Intel Xeon).", "r²SCAN+rVV10 single point on a slab in our DFT code, with a search for lower electronic states, 2 runs (84 to 97 atoms): 122 to 155 s each on 16 vCPUs (AMD EPYC).", "optB88-vdW single point on a slab in our DFT code, with a search for lower electronic states, 2 runs (84 to 97 atoms): 37 to 55 s each on 16 vCPUs (AMD EPYC).", "RPBE single point on a slab in our DFT code, with a search for lower electronic states, 2 runs (84 to 97 atoms): 27 to 73 s each on 16 vCPUs (AMD EPYC, Intel Xeon).", "searches for saddles and their ends with a learned potential, and not DFT (97 atoms): 19 s on one shared H100.", "rev-vdW-DF2 force constants of an adsorbate by finite differences in our DFT code, 3 runs (97 atoms): 377 to 619 s each on 16 vCPUs (AMD EPYC, Intel Xeon)."]}